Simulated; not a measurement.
{"formula": "La3AgSn", "space_group": "C2/m", "property": "plasma frequency and Fermi velocity", "method": {"name": "r²SCAN", "program": "The DFT code and BoltzTraP2 26.3.1", "known_error": "In our tests on 28 metals, its plasma frequencies missed the measured ones by 13% in the median and were mostly too high, most of all in the magnets Fe and FeSn, at 1.7 and 2.6 times the measured."}, "notes": ["BoltzTraP2 interpolated the bands from 1411 irreducible k-points. The sums over the Fermi surface are at 300 K, without spin–orbit coupling. The plasma frequency is Drude's, unscreened. All electrons are taken to have one mean free path λ, which isn't calculated. Correlations that make electrons heavier are left out.", "These are the figures of the magnetic order that is given, and can change much with that order."], "caution": "The crystal's structure or ground state is in some doubt; see the notes after the results.", "values": {"plasma_frequency_eV": 2.08, "rms_fermi_velocity_1e5_m_per_s": 2.49, "resistivity_times_mean_free_path_1e-16_ohm_m2": 30.4, "lowest_plasma_frequency_eV": 1.84, "highest_plasma_frequency_eV": 2.27, "resistivity_times_mean_free_path_along_best_axis_1e-16_ohm_m2": 25.7, "resistivity_times_mean_free_path_along_worst_axis_1e-16_ohm_m2": 37.8, "spin_polarisation_of_current_percent": 14}, "structure": {"cell": {"a": 17.397, "b": 4.99, "c": 7.198, "beta": 93.87}, "sites": [["La", "4i", 0.0153, 0, 0.2798], ["La", "4i", 0.216, 0, 0.6523], ["La", "4i", 0.3897, 0, 0.9933], ["Ag", "4i", 0.2146, 0, 0.0996], ["Sn", "4i", 0.401, 0, 0.4715]], "relaxed_in": "r²SCAN", "starting_structure": "a calculated one from the Alexandria database"}, "ground_state": {"method": "r²SCAN", "program": "dft", "energy_above_hull_meV_per_atom": 87, "magnetic_order": "ferromagnetic", "kind_of_order_is_decided_in_this_method": false}, "notes_on_the_results": {"notes": ["The plasma frequency is 2.27 eV at 16° from a, 2.11 along b and 1.84 at 16° from the normal to the ab plane, with a root mean square of 2.08.", "The resistivity times λ is 25.7 × 10⁻¹⁶ Ω m² at 19° from a, 30.0 along b and 37.8 at 19° from the normal to the ab plane, with a harmonic mean of 30.4.", "The mean plasma frequency is 1.57 eV for the majority spin and 1.36 eV for the minority spin, which add in squares. In these sums the two spins have 0.50 and 0.33 states per eV and atom, with root-mean-square velocities of 2.42 and 2.59 × 10⁵ m/s. With one relaxation time, the current's spin polarisation is 14%, in favour of the majority spin.", "The remaining notes are on the crystal's structure and ground state.", "The magnetic order is undecided, since the lowest states are too close to rank with confidence. DFT often gives a metal weak moments that the real one lacks, so this one's may not be real."]}, "run_times": {"this_property": ["r²SCAN single point with band energies, 8 runs (10 atoms, 384 k-points, spin-polarised): from 85 s (bands at 69 k-points) to 2.3 min (bands at 705 k-points) on 16 vCPUs (AMD EPYC), summing to 15 min.", "BoltzTraP2, band interpolation and Boltzmann transport, 4 runs (10 atoms, 14 bands): from 4 s (69 irreducible k-points) to 13 s (1,411 irreducible k-points) on 4 vCPUs (AMD EPYC), summing to 27 s.", "Together these used 4.0 vCPU-hours."]}}